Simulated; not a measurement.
{"conductor": "Mo (bcc)", "boundary": "Σ7 (321)[-111] symmetric tilt boundary", "disorientation_deg": 38.2, "guest": "B", "series": ["The resistance that guests add to the Σ7 (321)[-111] symmetric tilt boundary of Mo (bcc)", "The resistance that B adds to conductors' grain boundaries"], "method": "Landauer transmission at zero bias between two semi-infinite perfect crystals, from plane-wave PAW DFT in our DFT code, in r²SCAN, PBEsol and LAK (the meta-GGA of Lebeda, Aschebrock and Kümmel), all on one structure. The junction's potential comes from a slab of 60 atoms, with about 15 Å or more of each crystal, k-points that span 38 Å or more, a Gaussian smearing of 0.1 eV and no search for lower electronic states. Each crystal's potential comes from a bulk run of its own. The plane waves fade out smoothly around 450 eV in r²SCAN, 300 eV in PBEsol and 570 eV in LAK. The conductance per area, G, is averaged over the electrons' energies at 300 K, with the atoms at rest, and is summed over 1,323 inequivalent k-points in r²SCAN, which the program refined. With G₁ and G₂ the perfect crystals' ballistic conductances, the specific resistance is 1/G − (1/G₁ + 1/G₂)/2, a formula that takes the arriving electrons' directions to be randomised. 1 fΩ m² is 10⁻¹⁵ Ω m². Those sizes and methods are of the cell with 5.38 guests per nm². The clean boundary has the same cutoffs, in its own repeat.", "structure_found_by": "The clean boundary is flat, ordered and at 0 K. 2,444 trials on interatomic potentials, ranked by the learned potential PET-MAD, proposed its forms. r²SCAN relaxed the best in a periodic bicrystal, whose boundaries are about 13 Å apart, and this is the lowest that ended soundly, or the simplest that ties with it. It was then set between two perfect crystals at r²SCAN's lattice, which were held at the offset of that bicrystal's grains, and r²SCAN relaxed the 20 Å between them again, in a slab with about 7 Å or more of each. At 1.08 guests per nm², a learned potential proposed the guest's sites, r²SCAN relaxed 7 of them, and the lowest sound one was taken. Each denser cell starts from that site in a smaller repeat, with no new search, so it needn't be the lowest form at its coverage, and whether it would form wasn't calculated. Every cell was relaxed as a bicrystal with guests at one of its two boundaries, whose grains could part and slide, and then between perfect crystals as the clean one was. The guests are an ordered array, and not a random one. The dilute guest had no moment over 0.1 μB, so no cell has spin.", "tests": "On 15 ordered grain boundaries in 11 conductors, 25 Å of each crystal in the slab changed the resistance by at most 0.5%. Relaxing a region about 10 Å thicker around each of those boundaries changed its resistance by at most 2%. As a second code, SIESTA with TBtrans repeated 200 of our smaller ordered boundaries in PBEsol, on the same structures and by the same formula. Of those, 95 had a guest, and 183 were drawn at random. It gave no result on 2 more. Our DFT code's whole resistance differed from SIESTA's by a median 1.3%, and by at most 20%. In seven null tests, in which the guest was the host's own atom in a shaken supercell, the resistance came within 1.5% of the clean boundary's, and our margin for a real change is twice that. Without the refined run, what the guests add in the main method moved by a median 0.2% of the clean boundary's resistance, and by at most 3%, in 51 cells of 19 cases. A null test at copper's coherent twin was then 3.6% off, so without that run the margin is 7% at a boundary that reflects under a tenth.", "lab_check": "We found no usable measurement of what a known amount of an impurity adds to a boundary's resistance. On elemental metals' clean boundaries this method missed its lab check, as in earlier studies, since real polycrystals resisted up to several times as much.", "the_dilute_site": {"about": "In r²SCAN, PBEsol and RPBE, on r²SCAN's structures, scaled to each method's lattice, at a fixed length and at 0 K. A negative energy favours the boundary over the guest's lowest site in the bulk. In 20 tests, twice the area moved such an energy by about 0.04 eV on average (3 to 6% of the mean size), and by 0.2 eV at most. The lab check above isn't of these energies.", "sort": "an added atom", "distance_from_the_boundary's_plane_A": 0.6, "segregation_energy_eV": {"r²SCAN": -2.86, "PBEsol": -2.86, "RPBE": -2.6}}, "by_coverage": [{"guests_per_nm2": 1.08, "guests'_spacing_along_their_rows_and_between_those_A": [9.3, 9.9], "doubts": ["Some of these results are doubtful; see the notes after them."], "results": {"r²SCAN": {"specific_resistance_fOhm_m2": 0.761, "conductance_per_fOhm_m2": 0.6253, "perfect_crystal's_ballistic_conductance_per_fOhm_m2": 1.19, "percent_of_channels_reflected": 47.6, "program's_estimate_of_the_k_sum's_error_in_the_conductance_percent": 0.8}, "PBEsol": {"specific_resistance_fOhm_m2": 0.736, "conductance_per_fOhm_m2": 0.6465, "perfect_crystal's_ballistic_conductance_per_fOhm_m2": 1.23, "percent_of_channels_reflected": 47.6, "program's_estimate_of_the_k_sum's_error_in_the_conductance_percent": 0.7}, "LAK": {"specific_resistance_fOhm_m2": 0.792, "conductance_per_fOhm_m2": 0.6007, "perfect_crystal's_ballistic_conductance_per_fOhm_m2": 1.15, "percent_of_channels_reflected": 47.6, "program's_estimate_of_the_k_sum's_error_in_the_conductance_percent": 0.7}}, "clean_boundary's_specific_resistance_fOhm_m2": {"r²SCAN": 0.767, "PBEsol": 0.738, "LAK": 0.802}, "added_resistance_fOhm_m2": {"r²SCAN": -0.006, "PBEsol": -0.003, "LAK": -0.01}, "added_as_percent_of_the_clean": {"r²SCAN": -1, "PBEsol": 0, "LAK": -1}, "agreement": "The change is within our margin of 3% in every method.", "in_r²SCAN": {"guest's_neighbours_within_1.25_times_its_shortest_bonds_A": {"Mo": [2.17, 2.25, 2.33, 2.34, 2.4, 2.44, 2.57, 2.67]}, "widening_over_the_clean_boundary_A": 0.06, "grains'_slide_from_the_start_A": 0.22, "largest_change_in_a_distance_under_3.5_A_from_the_start_A": 0.08, "guest's_Bader_charge_e": -1.06}, "notes_on_the_results": {"doubts": ["In r²SCAN and PBEsol and LAK this cell or the clean one lacks the second, refined self-consistent run, so their difference is less sure.", "In the transmission's longer slab r²SCAN leaves a force of 0.12 eV/Å on a relaxed atom."]}}, {"guests_per_nm2": 2.69, "guests'_spacing_along_their_rows_and_between_those_A": [5.5, 6.8], "doubts": ["Some of these results are doubtful; see the notes after them."], "results": {"r²SCAN": {"specific_resistance_fOhm_m2": 0.848, "conductance_per_fOhm_m2": 0.5923, "perfect_crystal's_ballistic_conductance_per_fOhm_m2": 1.19, "percent_of_channels_reflected": 50.2, "program's_estimate_of_the_k_sum's_error_in_the_conductance_percent": 0.8}, "PBEsol": {"specific_resistance_fOhm_m2": 0.807, "conductance_per_fOhm_m2": 0.6178, "perfect_crystal's_ballistic_conductance_per_fOhm_m2": 1.23, "percent_of_channels_reflected": 49.8, "program's_estimate_of_the_k_sum's_error_in_the_conductance_percent": 0.7}, "LAK": {"specific_resistance_fOhm_m2": 0.899, "conductance_per_fOhm_m2": 0.5643, "perfect_crystal's_ballistic_conductance_per_fOhm_m2": 1.15, "percent_of_channels_reflected": 50.7, "program's_estimate_of_the_k_sum's_error_in_the_conductance_percent": 0.7}}, "clean_boundary's_specific_resistance_fOhm_m2": {"r²SCAN": 0.767, "PBEsol": 0.738, "LAK": 0.802}, "added_resistance_fOhm_m2": {"r²SCAN": 0.081, "PBEsol": 0.068, "LAK": 0.098}, "added_as_percent_of_the_clean": {"r²SCAN": 11, "PBEsol": 9, "LAK": 12}, "agreement": "All 3 methods with a value have it raise the resistance, by 9% to 12%.", "in_r²SCAN": {"guest's_neighbours_within_1.25_times_its_shortest_bonds_A": {"Mo": [2.2, 2.27, 2.31, 2.37, 2.38, 2.45, 2.54, 2.7]}, "widening_over_the_clean_boundary_A": 0.12, "grains'_slide_from_the_start_A": 0.48, "largest_change_in_a_distance_under_3.5_A_from_the_start_A": 0.21, "guest's_Bader_charge_e": -1.06}, "notes_on_the_results": {"doubts": ["From its start at the searched site the grains slid by 0.5 Å, and neighbours' distances changed by up to 0.2 Å. So the boundary has changed its form, and the added resistance includes that.", "In r²SCAN and PBEsol and LAK this cell or the clean one lacks the second, refined self-consistent run, so their difference is less sure.", "In the transmission's longer slab r²SCAN leaves a force of 0.11 eV/Å on a relaxed atom."]}}, {"guests_per_nm2": 5.38, "guests'_spacing_along_their_rows_and_between_those_A": [2.7, 6.8], "doubts": ["Some of these results are doubtful; see the notes after them."], "results": {"r²SCAN": {"specific_resistance_fOhm_m2": 0.885, "conductance_per_fOhm_m2": 0.5799, "perfect_crystal's_ballistic_conductance_per_fOhm_m2": 1.19, "percent_of_channels_reflected": 51.3, "program's_estimate_of_the_k_sum's_error_in_the_conductance_percent": 0.7}, "PBEsol": {"specific_resistance_fOhm_m2": 0.822, "conductance_per_fOhm_m2": 0.6121, "perfect_crystal's_ballistic_conductance_per_fOhm_m2": 1.23, "percent_of_channels_reflected": 50.3, "program's_estimate_of_the_k_sum's_error_in_the_conductance_percent": 0.7}, "LAK": {"specific_resistance_fOhm_m2": 0.967, "conductance_per_fOhm_m2": 0.5435, "perfect_crystal's_ballistic_conductance_per_fOhm_m2": 1.15, "percent_of_channels_reflected": 52.6, "program's_estimate_of_the_k_sum's_error_in_the_conductance_percent": 0.8}}, "clean_boundary's_specific_resistance_fOhm_m2": {"r²SCAN": 0.767, "PBEsol": 0.738, "LAK": 0.802}, "added_resistance_fOhm_m2": {"r²SCAN": 0.118, "PBEsol": 0.083, "LAK": 0.166}, "added_as_percent_of_the_clean": {"r²SCAN": 15, "PBEsol": 11, "LAK": 21}, "agreement": "All 3 methods with a value have it raise the resistance, by 11% to 21%.", "in_r²SCAN": {"guest's_neighbours_within_1.25_times_its_shortest_bonds_A": {"Mo": [2.22, 2.3, 2.33, 2.4, 2.42, 2.53, 2.6, 2.81], "B": [2.73, 2.73]}, "widening_over_the_clean_boundary_A": 0.24, "grains'_slide_from_the_start_A": 0.45, "largest_change_in_a_distance_under_3.5_A_from_the_start_A": 0.24, "guest's_Bader_charge_e": -0.89}, "notes_on_the_results": {"doubts": ["From its start at the searched site the grains slid by 0.5 Å, and neighbours' distances changed by up to 0.2 Å. So the boundary has changed its form, and the added resistance includes that.", "In r²SCAN and PBEsol and LAK this cell or the clean one lacks the second, refined self-consistent run, so their difference is less sure.", "In the transmission's longer slab r²SCAN leaves a force of 0.11 eV/Å on a relaxed atom."]}}], "the_boundary": {"about": "In r²SCAN, for the clean boundary in the periodic bicrystal. A bond joins atoms within 3.8 Å. An atom is disturbed if its neighbours lie, as a root mean square, over a tenth of the shortest bond from their places in either grain.", "lattice_constants_A": [3.151, 3.151, 3.151], "energy_J_m2": 1.988, "excess_volume_A3_per_A2": 0.24, "repeat's_area_A2": 18.6, "the_boundary's_plane_is": "no mirror or glide plane", "disturbed_atoms_per_nm2": 32.3, "net_bonds_missing_per_nm2": 10.8, "shortest_distances_A": {"bicrystal": {"Mo–Mo": 2.5}, "bulk": {"Mo–Mo": 2.73}}}, "structure_at_5.38_guests_per_nm2": {"guest's_place_among_the_atoms_between_counted_from_0": 11, "repeat_in_the_plane_A": [[2.7287, 0.0, 0.0], [-0.9096, 6.8065, 0.0]], "lower_crystal": {"fills_the_heights_below_A": 3.262, "vectors_A": [[2.7287, 0.0, 0.0], [-0.9096, 6.8065, 0.0], [-0.9096, 2.4309, 0.8421]], "atoms_A": [["Mo", -0.021, 4.644, 6.209]]}, "atoms_between_A": [["Mo", 1.799, 4.153, 3.686], ["Mo", 0.884, 6.586, 4.521], ["Mo", 0.882, 2.209, 5.362], ["Mo", -0.026, 4.637, 6.203], ["Mo", -0.03, 0.279, 7.053], ["Mo", 1.806, 2.694, 7.908], ["Mo", 0.881, 5.13, 8.692], ["Mo", 0.886, 0.776, 9.598], ["Mo", 0.022, 3.15, 10.459], ["Mo", 1.722, 5.588, 11.117], ["Mo", 1.789, 1.161, 12.256], ["B", 1.594, 3.568, 12.399], ["Mo", -0.217, 5.401, 13.512], ["Mo", 0.566, 2.949, 14.268], ["Mo", 1.507, 0.557, 15.086], ["Mo", 1.511, 4.924, 15.997], ["Mo", 2.389, 2.488, 16.795], ["Mo", 0.582, 0.066, 17.633], ["Mo", 0.588, 4.435, 18.489], ["Mo", 1.49, 2.007, 19.323], ["Mo", 1.487, 6.379, 20.166], ["Mo", -0.331, 3.944, 21.013], ["Mo", 0.58, 1.518, 21.856], ["Mo", 0.587, 5.893, 22.689]], "upper_crystal": {"fills_the_heights_above_A": 23.113, "vectors_A": [[-2.7287, 0.0, 0.0], [0.9096, -6.8065, 0.0], [0.9096, -2.4309, 0.8421]], "atoms_A": [["Mo", 1.492, 2.006, 19.323]]}}, "run_times": ["r²SCAN relaxation between two leads, in our DFT code, 2 runs (39 to 40 atoms): 66 to 110 s each on 16 vCPUs (AMD EPYC, AMD EPYC 9755).", "r²SCAN relaxation of a bicrystal and its third vector, in our DFT code, 2 runs (150 to 151 atoms): 181 to 200 s each on 32 vCPUs (AMD EPYC).", "r²SCAN relaxation between two leads, in our DFT code, 2 runs (79 to 196 atoms): 124 to 400 s each on 32 vCPUs (AMD EPYC, Intel Xeon).", "r²SCAN transmission in our DFT code, 2 runs (119 to 296 atoms): 133 to 505 s each on one H100.", "PBEsol transmission in our DFT code, 2 runs (119 to 296 atoms): 135 to 459 s each on one H100.", "LAK transmission in our DFT code, 2 runs (119 to 296 atoms): 175 to 752 s each on one H100.", "r²SCAN transmission in our DFT code, 2 runs (59 to 60 atoms): 2,195 to 2,226 s each on 16 vCPUs (AMD EPYC, Intel Xeon).", "PBEsol transmission in our DFT code, 2 runs (59 to 60 atoms): 1,141 to 1,383 s each on 16 vCPUs (Intel Xeon, Intel Xeon 6975P-C).", "LAK transmission in our DFT code, 2 runs (59 to 60 atoms): 2,502 to 2,984 s each on 16 vCPUs (AMD EPYC 9755, Intel Xeon 6975P-C).", "r²SCAN relaxation of a bicrystal and its third vector, in our DFT code, 4 runs (30 to 61 atoms): 48 to 297 s each on 16 vCPUs (AMD EPYC, AMD EPYC 9755, Intel Xeon 6975P-C)."]}